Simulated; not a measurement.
{"formula": "NbFe5", "space_group": "F-43m", "property": "magnetocrystalline anisotropy and orbital moments", "method": {"name": "r²SCAN with spin–orbit coupling, by second variation with a local stand-in for r²SCAN's exchange–correlation kernel in the spins' response", "program": "dft", "known_error": "We haven't tested its orbital moments against measurements."}, "notes": ["Orbital moments are means over a site's atoms, within atomic spheres, in second variation, and positive where parallel to the atom's spin.", "The finest k-mesh has 512 points, with 55 empty bands and a smearing of 0.1 eV.", "An element's sites are numbered as they come in the structure.", "The remaining notes are on the crystal's structure and ground state.", "r²SCAN can give a metal moments that are too large, or that the real one lacks, and can choose the wrong order."], "values": {"anisotropy_constant_MJ_per_m3": null, "spin_magnetisation_T": 1.74, "orbital_moments_μB": {"spins along a": {"Nb": -0.019, "Fe1": 0.049, "Fe2": 0.038}}}, "structure": {"cell": {"a": 6.763}, "sites": [["Nb", "4a", 0, 0, 0], ["Fe", "4c", 0.25, 0.25, 0.25], ["Fe", "16e", 0.6246, 0.6246, 0.6246]], "relaxed_in": "r²SCAN", "starting_structure": "a calculated one from the Alexandria database"}, "ground_state": {"method": "r²SCAN", "program": "dft", "energy_above_hull_meV_per_atom": 0, "magnetic_order": "ferrimagnetic"}, "notes_on_the_results": {"notes": ["Spin–orbit coupling is added to the collinear state by second variation. In r²SCAN the spin moments within atomic spheres are Nb −0.82, Fe1 3.14, Fe2 2.54 μB.", "The crystal and its order are cubic, so to second order in the coupling no direction is favoured. The fourth-order constant that is left isn't calculated. In a metal it is usually some hundredths of a MJ/m³, but can be much more where an atom has a large orbital moment."]}, "run_times": {"this_property": ["r²SCAN single point with force-theorem magnetic anisotropy (6 atoms, 8×8×8 k-mesh, spin-polarised): 44 s on 4 vCPUs (AMD EPYC)."]}}